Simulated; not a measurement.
{"formula": "VC2PO5NH6", "space_group": "P2_1/c", "property": "a calculation that gave no result", "of": {"calculation": "a slab", "settings": {"faces": 3, "most_electrons": 3000, "hybrid_electrons": 1650, "states": true, "thickness": 12, "hybrid": true}, "face": "(1 0 0)"}, "method": {"name": "a slab, for the crystal as relaxed in r²SCAN+U+rVV10 (U = 1 eV on V)", "program": "dft"}, "notes": ["The remaining notes are on the crystal's structure and ground state.", "r²SCAN+U+rVV10 can choose the wrong magnetic order, or give one to a crystal that really has none.", "A U can give moments to a compound with one d electron that really has none, as it does the metal SrVO₃, and VO₂, whose ions really pair."], "caution": "The crystal's structure or ground state is in some doubt; see the notes after the results.", "structure": {"cell": {"a": 8.813, "b": 8.188, "c": 8.449, "beta": 111.23}, "sites": [["N", "4e", 0.1388, 0.0695, 0.4745], ["H", "4e", 0.0329, 0.6662, 0.2495], ["H", "4e", 0.0517, 0.7342, 0.0576], ["H", "4e", 0.129, 0.1101, 0.7144], ["H", "4e", 0.1738, 0.5196, 0.9079], ["H", "4e", 0.2252, 0.162, 0.4928], ["H", "4e", 0.2724, 0.5389, 0.2091], ["V", "4e", 0.3398, 0.0374, 0.1758], ["C", "4e", 0.0289, 0.6288, 0.1248], ["C", "4e", 0.15, 0.0065, 0.6439], ["P", "4e", 0.4424, 0.7334, 0.9795], ["O", "4e", 0.1617, 0.1093, 0.1419], ["O", "4e", 0.3215, 0.6501, 0.821], ["O", "4e", 0.3556, 0.6138, 0.5095], ["O", "4e", 0.3981, 0.2173, 0.0425], ["O", "4e", 0.4833, 0.6151, 0.1306]], "relaxed_in": "r²SCAN+U+rVV10 (U = 1 eV on V)", "starting_structure": "a measured one from the Crystallography Open Database"}, "ground_state": {"method": "r²SCAN+U+rVV10", "program": "dft", "energy_above_hull_meV_per_atom": 95, "magnetic_order": "antiferromagnetic", "kind_of_order_is_decided_in_this_method": false}, "notes_on_the_results": {"notes": ["The slab of (1 0 0) gave no values. A run needed more time or memory than it was given.", "The remaining notes are on the crystal's structure and ground state.", "The magnetic order is undecided, since the lowest states are too close to rank with confidence.", "The gap depends on the order: in r²SCAN+U+rVV10 and on the same k-points, another state, with a net moment of 0.5 μB per formula unit, has a gap that is 0.09 eV narrower."]}, "run_times": {"this_calculation": ["The learned potential PET-OMat, first guess at the structure, which DFT may not use (64 atoms): 20 s on 4 vCPUs (AMD EPYC).", "The learned potential PET-OMat, screening and relaxations of candidate slabs, 6 runs: from 9 s (at most 96 atoms) to 45 min (at most 200 atoms, 12 faces) on 16 vCPUs, summing to 58 min.", "r²SCAN+U+rVV10 relaxation in a fixed cell, 6 runs (spin-polarised): from 1.8 min (128 atoms, 4 k-points, cell with vacuum, 8 steps) to 8.0 min (192 atoms, 4 k-points, cell with vacuum, 8 steps) on 16 vCPUs, summing to 27 min.", "r²SCAN+U+rVV10 single point, 8 runs (spin-polarised): from 32 s (64 atoms, 36 k-points) to 4.9 min (192 atoms, 6 k-points, cell with vacuum) on 16 vCPUs, summing to 18 min.", "r²SCAN+U+rVV10 single point with band energies, 3 runs (spin-polarised): from 19 s (64 atoms, 20 k-points, bands at 1 k-point) to 13 min (192 atoms, 9 k-points, bands at 20 k-points, cell with vacuum) on 16 vCPUs, summing to 22 min.", "HSE06 single point with band energies (64 atoms, 20 k-points, bands at 2 k-points, spin-polarised): 3.8 min on 32 vCPUs (Intel Xeon).", "HSE06 single point, 2 runs (128 atoms, 4 k-points, spin-polarised, cell with vacuum): 2.1 to 2.3 h each on 32 vCPUs (Intel Xeon).", "r²SCAN+U+rVV10 single point, with its SCF unconverged, 2 runs (192 atoms, 9 k-points, spin-polarised, cell with vacuum): 30 to 59 min each on 32 vCPUs.", "r²SCAN+U+rVV10 single point, out of memory (192 atoms, 9 k-points, spin-polarised, cell with vacuum): 14 s on 32 vCPUs (Intel Xeon).", "Together these used 225 vCPU-hours."]}}